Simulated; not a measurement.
{"formula": "CdAl2Br8", "space_group": "C2/m", "property": "electric field gradients and quadrupole couplings", "method": {"name": "r²SCAN+rVV10", "program": "dft", "known_error": "In our tests on 74 crystals, 83 quadrupole couplings of various elements lay typically 10% from the measured ones, and within 25% four times in five, though small ones can be far off."}, "notes": ["The gradients are for atoms at rest. Vzz is the tensor's principal value of largest size. A coupling is the size of eQVzz/h, for the isotope's tabulated quadrupole moment Q (Stone, IAEA, INDC(NDS)-0833, 2021). A site's number counts its element's sites in the structure's order.", "The remaining notes are on the crystal's structure and ground state.", "The gap of a halide in r²SCAN+rVV10 is typically 25 to 35% too narrow, by our tests."], "caution": "Some of these results are doubtful; see the notes after them.", "structure": {"cell": {"a": 13.517, "b": 8.039, "c": 6.379, "beta": 93.79}, "sites": [["Cd", "2a", 0, 0, 0], ["Al", "4i", 0.1791, 0, 0.6281], ["Br", "4i", 0.1763, 0, 0.2633], ["Br", "4i", 0.3402, 0, 0.7486], ["Br", "8j", 0.0906, 0.2275, 0.75]], "relaxed_in": "r²SCAN+rVV10", "starting_structure": "a calculated one from the Alexandria database"}, "values": {"sites": {"Cd": {"Vzz_1e21_V_per_m2": 2.98, "asymmetry": 0.93}, "Al": {"Vzz_1e21_V_per_m2": -1.38, "asymmetry": 0.48, "isotope": "27Al", "quadrupole_coupling_size_MHz": 4.9, "highest_NQR_line_MHz": 1.41}, "Br1": {"Vzz_1e21_V_per_m2": 28.4, "asymmetry": 0.55, "Vzz_axis": "towards a neighbouring Al", "isotope": "79Br", "quadrupole_coupling_size_MHz": 212, "highest_NQR_line_MHz": 111}, "Br2": {"Vzz_1e21_V_per_m2": 31.4, "asymmetry": 0.02, "Vzz_axis": "towards a neighbouring Al", "isotope": "79Br", "quadrupole_coupling_size_MHz": 234, "highest_NQR_line_MHz": 117}, "Br3": {"Vzz_1e21_V_per_m2": -25.1, "asymmetry": 0.73, "Vzz_axis": "at 90° to its shortest bond (to Al)", "isotope": "79Br", "quadrupole_coupling_size_MHz": 187, "highest_NQR_line_MHz": 102}}}, "ground_state": {"method": "r²SCAN+rVV10", "program": "dft", "energy_above_hull_meV_per_atom": 7, "magnetic_order": "none"}, "notes_on_the_results": {"notes": ["By Löwdin's projections, Br1's p orbital along the axis of Vzz holds 1.64 electrons, and the two across it 1.89 each on average; Br2's p orbital along the axis of Vzz holds 1.62 electrons, and the two across it 1.90 each on average; Br3's p orbital along the axis of Vzz holds 1.92 electrons, and the two across it 1.74 each on average. These counts move charge from anions to cations, so they compare only between sites with like neighbours, and to about 0.03 electron. In our tests such counts followed large changes of a gradient, but not always those of about 10%.", "Where the asymmetry is near 1, Vzz's sign and axis say little.", "The remaining notes are on the crystal's structure and ground state.", "The crystal's relaxation moved far from the starting structure.", "The crystal lies 7 meV per atom above another structure of this formula, one from the Materials Project in space group Pc."]}, "run_times": {"this_property": ["r²SCAN+rVV10 single point with electric field gradients (11 atoms, 120 k-points): 13 s on 16 vCPUs (Intel Xeon).", "r²SCAN+rVV10 single point (11 atoms, 120 k-points): 12 s on 16 vCPUs (Intel Xeon).", "Together these used 6.7 vCPU-minutes."]}}